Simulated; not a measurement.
{"formula": "Sc4Fe2In5", "space_group": "P2/m", "property": "orbital make-up of the electronic states", "method": {"name": "r²SCAN, with Löwdin's projections of the states", "program": "our DFT code", "known_error": "In our tests on 61 crystals, our DFT code and VASP agreed within 0.05 eV on a centre and 1 point on a share nine times in ten, but another choice of orbitals often changes a share by 10 to 60% of itself, and typically moves a centre by 0.1 eV, or by 0.3 for an early metal's d and 0.7 for a metal's p."}, "notes": ["Our DFT code projects the states on free atoms' orbitals, made orthogonal by Löwdin's method, and our own script averages over energy, so counts and shares are approximate.", "A shell's centre is the mean energy of the middle 80% of its filled states, over all its element's atoms, and its marks are the means around their 10% and 90% points. Its count includes its share of the bonds, so a formally empty shell has one too.", "Energies are from the Fermi level, and states are counted down to −12 eV, or −17 for Sc 3d, In 5s and In 5p. A shell may have gaps between its marks, so its centre is a mean and needn't be a level. Weight in a distant band can pull a mark far out, and the centre too.", "Densities of states are of both spins, and are converged to about 5%, except beside narrow peaks and in dips. Those at the Fermi level are averaged over about 0.1 eV, so beside a steep edge they take in its tail.", "The rest of the states lies in shells that aren't named, such as most elements' outer s, or in no orbital, as between the atoms. Most metals' empty p shells aren't projected on, so their neighbours' counts and shares take in part of that weight.", "The d shell of Sc is wide enough to take in part of the neighbours' states, so its weight in the filled states and at the Fermi level can be too high.", "These states are calculated without spin–orbit coupling, which would split In 5p.", "The remaining notes are on the crystal's structure and ground state.", "r²SCAN puts the magnetic metals Cr, Fe and Co too low in energy beside many of their compounds, so one that has been made can seem unstable, most of all where that element is among its competing phases.", "r²SCAN can give a metal moments that are too large, or that the real one lacks, and can choose the wrong order."], "values": {"filled_shells": {"Sc 3d": {"electrons_per_atom": 1.9, "centre_eV": -1.57, "lower_mark_eV": -4.4, "upper_mark_eV": -0.3}, "Fe 3d": {"electrons_per_atom": 6.8, "centre_eV": -2.08, "lower_mark_eV": -3.5, "upper_mark_eV": -0.5}, "In 5s": {"electrons_per_atom": 1.2, "centre_eV": -5.62, "lower_mark_eV": -8.1, "upper_mark_eV": -2.1}, "In 5p": {"electrons_per_atom": 2.3, "centre_eV": -2.62, "lower_mark_eV": -6.5, "upper_mark_eV": -0.5}}, "states_at_the_fermi_level_per_eV_per_atom": 0.63, "mean_states_per_eV_per_atom_in_ranges_from_the_fermi_level": {"−1.5 to 0 eV": 0.81, "−0.3 to 0 eV": 0.73, "0 to 0.3 eV": 0.53, "0 to 1.5 eV": 0.57}, "shares_at_the_fermi_level_percent": {"Sc 3d": 40, "In 5p": 29, "Fe 3d": 20, "In 5s": 2, "the rest": 8}, "states_at_the_fermi_level_per_eV_per_atom_of_its_element": {"Sc 3d": 0.7, "Fe 3d": 0.69, "In 5s": 0.033, "In 5p": 0.4}}, "structure": {"cell": {"a": 7.489, "b": 3.344, "c": 9.193, "beta": 95.83}, "sites": [["Sc", "2m", 0.2814, 0, 0.5641], ["Sc", "2m", 0.3196, 0, 0.1567], ["Fe", "2n", 0.4342, 0.5, 0.3805], ["In", "1b", 0, 0.5, 0], ["In", "2n", 0.0506, 0.5, 0.3297], ["In", "2n", 0.3416, 0.5, 0.8555]], "relaxed_in": "r²SCAN", "starting_structure": "a calculated one from the Open Quantum Materials Database"}, "ground_state": {"method": "r²SCAN", "program": "our DFT code", "energy_above_hull_meV_per_atom": 90, "magnetic_order": "ferromagnetic"}, "notes_on_the_results": {"notes": ["Within 1.5 eV of the Fermi level the density of states, per eV and atom and averaged over about 0.1 eV, is highest (1.00) at −0.60 eV. Within 1.5 eV of the Fermi level it is lowest (0.46) at +0.45 eV."]}, "run_times": {"this_property": ["Our DFT code, r²SCAN single point with density of states (11 atoms, 220 k-points, 1,260-point k-mesh for the density of states, spin-polarised): 1.9 min on 16 vCPUs (AMD EPYC)."]}}